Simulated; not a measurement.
{"formula": "ZrMn4As2", "space_group": "P4_2/mnm", "property": "electric field gradients and quadrupole couplings", "method": {"name": "r²SCAN", "program": "dft", "known_error": "In our tests on 74 crystals, none a known magnet or with a U, 83 quadrupole couplings lay typically 10% from the measured ones, but small ones can be far off, and in four salts with nearly degenerate d orbitals Fe's Mössbauer splittings were mostly 1.6 to 3 times too large."}, "notes": ["The gradients are for atoms at rest. Vzz is the tensor's principal value of largest size. A coupling is the size of eQVzz/h, for the isotope's tabulated quadrupole moment Q (Stone, IAEA, INDC(NDS)-0833, 2021).", "The gradients are those of the magnetic state, whose order, uneven filling of the orbitals or slight distortion can give a site a gradient or an asymmetry that the structure's symmetry forbids. Where it makes a site's atoms differ, the largest is given. An NQR line leaves out the hyperfine field of that order, which would split it.", "The remaining notes are on the crystal's structure and ground state.", "r²SCAN can give a metal moments that are too large, or that the real one lacks, and can choose the wrong order.", "r²SCAN's large moments on Mn made several metals' volumes over 5% too large in our tests."], "caution": "Some of these results are doubtful; see the notes after them.", "values": {"sites": {"Zr": {"Vzz_1e21_V_per_m2": -2.02, "asymmetry": 0.28, "isotope": "91Zr", "quadrupole_coupling_size_MHz": 8.61, "highest_NQR_line_MHz": 2.54}, "Mn": {"Vzz_1e21_V_per_m2": -4.2, "asymmetry": 0.23, "isotope": "55Mn", "quadrupole_coupling_size_MHz": 33.5, "highest_NQR_line_MHz": 9.95}, "As": {"Vzz_1e21_V_per_m2": 4.27, "asymmetry": 0.1, "Vzz_axis": "at right angles to c", "isotope": "75As", "quadrupole_coupling_size_MHz": 32.1, "highest_NQR_line_MHz": 16.1}}}, "structure": {"cell": {"a": 7.303, "c": 3.941}, "sites": [["Zr", "2a", 0, 0, 0], ["Mn", "8i", 0.1499, 0.5953, 0], ["As", "4f", 0.2955, 0.2955, 0]], "relaxed_in": "r²SCAN", "starting_structure": "a guess, made by putting other elements into another crystal's structure, and relaxing or resizing it with learned potentials"}, "ground_state": {"method": "r²SCAN", "program": "dft", "energy_above_hull_meV_per_atom": 88, "magnetic_order": "antiferromagnetic"}, "notes_on_the_results": {"notes": ["Among the atoms of As, Vzz lies along 2 different directions.", "By Löwdin's projections, As's p orbital along the axis of Vzz holds 1.35 electrons, and the two across it 1.36 each on average. These counts move charge from anions to cations, so they compare only between sites with like neighbours, and to about 0.03 electron. In our tests an imbalance of under 0.2 electron followed the gradient poorly.", "At Zr and Mn, a coarser mesh of k-points may change the gradient by up to a quarter, or by 0.04 × 10²¹ V/m² where it is small."]}, "run_times": {"this_property": ["r²SCAN single point with electric field gradients, 2 runs (14 atoms, spin-polarised): 2.1 min (400 k-points) and 2.6 min (882 k-points) on 16 vCPUs (Intel Xeon).", "r²SCAN single point (14 atoms, 400 k-points, spin-polarised): 2.0 min on 16 vCPUs (Intel Xeon).", "Together these used 1.8 vCPU-hours."]}}